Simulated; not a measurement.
{"formula": "RbPuO3", "space_group": "Pm-3m", "property": "magnetic ordering temperature, exchange couplings and magnons", "method": {"name": "r²SCAN linear response, with a classical Monte Carlo", "program": "The DFT code and UppASD 6.0.2", "known_error": "Our tests had too few crystals with such spins to give its error."}, "notes": ["The spins are turned slightly, with all the electrons free to relax, and the energy is mapped on E = −Σ J e·e over pairs of unit vectors, so a positive J favours parallel spins.", "The response is on a k-mesh of 125 points, with 112 empty bands and a smearing of 0.05 eV.", "The response leaves out the U with which the crystal was relaxed.", "The Curie–Weiss temperature is much rougher than an ordering temperature, and can have the wrong sign where couplings compete.", "With the same couplings, quantum spins S would have mean-field and Curie–Weiss temperatures (S + 1)/S times as large as these classical ones.", "The remaining notes are on the crystal's structure and ground state.", "With spin–orbit coupling a gap in r²SCAN+U is usually too narrow, so it needn't be nearer the real one than the gap without.", "r²SCAN+U can choose the wrong magnetic order, or give one to a crystal that really has none."], "caution": "Some of these results are doubtful; see the notes after them.", "values": {"neel_temperature_K": null}, "structure": {"cell": {"a": 4.297}, "sites": [["Rb", "1a", 0, 0, 0], ["Pu", "1b", 0.5, 0.5, 0.5], ["O", "3c", 0, 0.5, 0.5]], "relaxed_in": "r²SCAN+U (U = 1 eV on Pu)", "starting_structure": "a calculated one from the Materials Project"}, "ground_state": {"method": "r²SCAN+U", "program": "dft", "energy_above_hull_meV_per_atom": 45, "magnetic_order": "antiferromagnetic"}, "notes_on_the_results": {"notes": ["Because of the f moments of Pu, none of the figures below is given as a value.", "In this calculation it is an insulator. Its spins are Pu 3.03 μB, with what they induce around them. Spin–orbit coupling is left out, and the functional describes the f moments of Pu badly, so what follows may be far from the truth.", "The chief couplings in meV, each with the first atom's number of such neighbours and how their spins lie: Pu–Pu −8.1 (6 at 4.30 Å, opposed), +0.34 (12 at 6.08 Å, parallel), −0.02 (8 at 7.44 Å, opposed).", "All of one atom's couplings add up to: Pu +53.4 meV. In such a sum each counts as positive where it favours this order. The model fades them out between 7 and 14 Å, and each sum is of the faded ones, though the chief couplings are given whole. In the model, parallel spins lie 49 meV per spin above this order, with the structure held.", "In the model this order is stable against every small turn, so no spiral, canting or other order lies lower.", "In a classical Monte Carlo (UppASD) it orders at 154 K, against 207 K in mean field. The Curie–Weiss temperature is −174 K for these classical spins.", "Magnons, by UppASD's linear spin-wave theory without anisotropy: their band is 36 meV wide, and long waves travel at 13 km/s.", "The remaining notes are on the crystal's structure and ground state.", "The ground state's moments on plutonium are the spins alone, without the orbital moments that spin–orbit coupling brings. The real moments on plutonium, and their order, may be quite different, or they may vanish."]}, "run_times": {"this_property": ["r²SCAN single point (10 atoms, 5×5×5 k-mesh, spin-polarised, light settings): 11 s on 4 vCPUs (Intel Xeon).", "r²SCAN single point with exchange couplings (10 atoms, 5×5×5 k-mesh, spin-polarised): 55 s on 16 vCPUs (Intel Xeon).", "UppASD, classical Heisenberg Monte Carlo temperature scan with the model's ground state and spin waves (2 spins and 146 couplings per cell, supercells of some thousands of spins): 23 s on 16 vCPUs (Intel Xeon).", "Together these used 22 vCPU-minutes."]}}